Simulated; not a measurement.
{"material": "amorphous SiO₂/largely crystalline HfO₂ with an oxide layer of Ta, at 10.9×10¹⁴ cations/cm²", "family": "thinner and thicker dipole layers between amorphous silica and largely crystalline hafnia", "design": {"dopant": "Ta", "codopant": null, "share": 50, "cations": 12}, "added_cations_1e14_per_cm2": {"Ta": 10.88}, "method": "Learned potentials made this structure. NEP89 quenched the two films, and PET-MAD relaxed them, and then, with every mass set to 25 u, melted the middle of the stack at 5000 K, held it at 3200 K for 4.5 ps, cooled it to 1400 K in 9 ps and then to 100 K, and relaxed it. r²SCAN at 500 eV (PAW, Γ point, dipole correction) then relaxed it for up to 12 steps, towards 0.12 eV/Å. Atoms tagged 0 stayed where the potentials put them, and those tagged 2 moved as one body. The undoped stacks' and crystalline oxides' values were calculated beforehand in the DFT code, with the same PAW files. A threshold shift is the vacuum step of a blank, which is the same stack with a layer of HfO₂, less this stack's. The blank's layer has as many cations as this one. What HSE06 adds to the blank is taken from a blank with eight. No cell was tested for whether bonds still join the silica to the hafnia.", "check_against_measurements": "At this dose the method failed its check. With La, Al and Y, mean shifts from the blank were 0.37 V off, where predicting no shift gives 0.29, though the three came out in the measured order. From the stack with no layer, which wasn't the check's zero, they were 0.20 V off. The measured values were interpolated or scaled from other doses, and the other elements and quantities are unchecked at this one. Measured with Ta alone, in other stacks: about +0.1 V from a cap of unknown dose (Sato et al., VLSI Symposium 2008).", "limits": "There is no silicon channel, gate metal or fixed charge, and the layer was put at the interface by hand. The potentials have no explicit long-range electrostatics. PET-MAD's energies favour large dipoles more than r²SCAN's do, so it probably exaggerates differences between layers. The slab's free faces can set its gap. The melt's height is fixed by an assumed volume for each oxide, which the added thickness mostly repeats.", "note": "This is one small glass. Its step scatters from glass to glass by 0.6 to 1.2 V, depending on the layer, so only the mean of many is a prediction. A state's shares are as the DFT code divides it among the atoms, and another division would give other shares.", "zero_of_the_shifts": "The blank only adds HfO₂ to HfO₂, which should shift nothing, yet its vacuum step lies 0.41 ± 0.05 V from that of the stack with no layer, for an unknown cause. So the zero of these shifts is unsure by about that much, and those from the blank were mostly more negative than the measured ones. This layer's mean shift is negative from the blank and positive from the stack with no layer, so the calculation doesn't show which way it moves a threshold.", "threshold_shift_of_all_cells_V": {"mean": -0.365, "standard_error": 0.061, "cells": 128, "mean_from_the_stack_with_no_layer": 0.045}, "r2SCAN": {"vacuum_step_hafnia_less_silica_eV": -1.615, "slab_gap_eV": 3.858, "highest_filled_state_shares": {"O": 0.95, "Si": 0.0, "Hf": 0.02, "Ta": 0.03}, "lowest_empty_state_shares": {"O": 0.37, "Si": 0.0, "Hf": 0.12, "Ta": 0.51}, "threshold_shift_V": -0.214, "largest_force_left_eV_per_angstrom": 0.094, "dopants": {"Ta": {"effective_coordination_number": 4.61, "oxygen_bond_angstrom": 1.913, "share_of_its_oxygens_on_Si": 0.23, "share_of_its_oxygens_on_Hf": 0.5}}, "Si_O_Si_bridges": 43, "oxygens_on_one_Si": 10, "O_O_bonds": 0}, "structure_from_the_learned_potentials": {"cell_angstrom": [10.5, 10.5, 31.0], "elements": "O Si O O O O Si O O O Si O O O Si O O Si O Si O Si O O O Si O Si Si O Si Si O O O O Si O O O O O Si O O O O O Si Si Si Si O O O O O O O O Si O O Si Si Si O O Si O Si O O Hf O Hf Hf Hf Hf O Hf O Hf Hf O O Hf O Hf O Hf O Hf O O Hf O O O Hf O Hf O O O O O O O O O O Hf O O O O O O O O O O O Hf Hf Hf O Hf O O Hf O O O O Hf O Hf O Hf O O O O O Ta O O Ta O O O Ta O Ta O O O O Ta O O O O Ta O Ta Ta O O O O O O O O Ta Ta Ta O O O O Ta O", "tags": "010100001001101001000101011101000010001111011110110101011011111010010011112211221221121212112222111112212221122121222111122212211112121112222121111111111111111111111111111111111111111111", "positions_angstrom": [[2.121, 7.28, 5.016], [6.112, 8.855, 9.735], [10.264, 1.556, 7.75], [3.471, 6.432, 9.83], [2.691, 8.242, 7.505], [8.355, 8.876, 6.57], [4.831, 10.38, 5.899], [0.05, 10.174, 5.79], [7.052, 3.528, 12.66], [6.27, 8.581, 8.138], [0.687, 0.964, 6.527], [4.427, 0.044, 12.088], [1.29, 2.568, 9.81], [10.127, 7.461, 5.387], [9.067, 8.454, 13.815], [0.096, 8.623, 7.802], [5.405, 4.219, 6.165], [4.447, 5.173, 9.695], [1.073, 3.748, 7.355], [0.381, 2.865, 8.51], [3.674, 9.359, 5.321], [8.952, 4.417, 10.313], [3.021, 3.514, 5.492], [7.444, 8.116, 10.227], [0.8, 4.905, 5.032], [2.326, 3.428, 13.682], [6.106, 5.558, 14.523], [6.31, 3.604, 11.221], [0.868, 6.426, 5.599], [5.344, 4.897, 11.016], [1.425, 3.586, 5.78], [3.498, 0.993, 8.122], [4.831, 1.484, 5.425], [4.603, 10.494, 7.492], [6.096, 10.46, 9.998], [6.742, 6.724, 6.408], [9.913, 8.779, 6.34], [4.023, 2.496, 7.724], [3.584, 0.826, 9.726], [1.464, 5.114, 10.914], [9.978, 5.786, 16.336], [9.014, 6.04, 10.481], [6.857, 8.356, 6.652], [3.438, 3.91, 9.696], [4.158, 4.588, 18.833], [7.455, 3.827, 10.098], [7.192, 6.44, 12.285], [1.055, 6.288, 7.218], [2.098, 6.58, 10.647], [7.429, 6.101, 13.851], [1.317, 7.613, 8.108], [8.204, 7.209, 11.274], [0.813, 2.128, 5.377], [9.03, 8.261, 12.196], [2.126, 0.716, 7.269], [5.457, 2.264, 11.009], [2.528, 3.089, 12.103], [6.137, 9.443, 5.656], [9.508, 3.761, 11.702], [1.158, 7.441, 9.687], [4.899, 0.788, 10.727], [9.747, 3.89, 9.04], [2.177, 1.966, 14.333], [5.452, 5.758, 6.779], [8.64, 3.602, 13.061], [3.242, 7.932, 5.987], [4.287, 6.706, 6.172], [4.9, 8.356, 10.768], [4.372, 2.923, 6.181], [5.309, 5.519, 8.385], [2.168, 3.646, 10.649], [8.73, 5.041, 13.913], [0.81, 4.424, 22.471], [5.163, 1.34, 16.88], [2.597, 3.39, 23.963], [4.347, 4.804, 24.449], [4.441, 5.721, 20.542], [1.031, 0.519, 20.32], [4.347, 10.051, 24.463], [6.101, 5.916, 24.169], [9.674, 8.623, 21.856], [9.596, 3.386, 23.967], [0.847, 4.801, 24.449], [2.643, 8.404, 21.84], [4.386, 4.532, 22.264], [2.596, 0.664, 24.167], [9.604, 3.297, 21.872], [4.346, 8.677, 25.934], [7.759, 0.507, 20.521], [7.843, 3.428, 25.922], [6.092, 8.373, 21.834], [1.229, 4.304, 18.402], [9.598, 2.135, 25.551], [2.596, 8.638, 23.979], [4.343, 3.432, 25.92], [0.848, 10.05, 24.463], [6.417, 2.751, 17.704], [9.74, 4.753, 20.464], [0.7, 7.334, 21.477], [0.942, 5.924, 19.824], [9.808, 8.475, 16.934], [7.849, 4.802, 24.453], [0.846, 6.236, 25.98], [7.863, 9.351, 19.283], [4.347, 0.993, 25.98], [6.094, 3.392, 23.965], [6.094, 8.639, 23.98], [2.805, 7.208, 20.084], [7.876, 4.604, 22.301], [0.848, 0.992, 25.981], [0.85, 3.43, 25.92], [3.422, 2.613, 16.97], [2.597, 7.383, 25.558], [8.028, 7.336, 21.781], [7.852, 6.236, 25.983], [9.597, 0.659, 24.172], [6.099, 0.664, 24.169], [7.202, 7.409, 17.394], [4.244, 2.02, 22.021], [4.317, 9.821, 22.3], [4.384, 7.243, 22.063], [9.598, 5.914, 24.165], [9.595, 8.635, 23.978], [4.347, 6.237, 25.978], [6.156, 3.142, 21.888], [7.846, 10.049, 24.465], [6.097, 2.14, 25.55], [8.118, 5.077, 18.357], [2.456, 3.269, 21.915], [8.663, 2.201, 19.541], [7.683, 9.803, 22.271], [2.598, 2.14, 25.549], [1.023, 9.741, 22.317], [2.596, 5.916, 24.164], [1.456, 6.898, 18.045], [0.414, 0.543, 15.64], [7.907, 5.753, 20.496], [7.847, 0.99, 25.984], [9.598, 7.382, 25.558], [0.847, 8.677, 25.934], [6.099, 7.385, 25.56], [9.683, 10.367, 20.783], [7.842, 8.676, 25.936], [5.733, 9.719, 20.303], [4.565, 7.742, 13.766], [8.804, 0.397, 17.106], [2.818, 3.378, 18.53], [7.954, 2.05, 22.05], [0.774, 9.284, 19.023], [4.368, 0.694, 20.566], [3.564, 4.297, 14.257], [10.484, 7.67, 14.125], [2.218, 6.491, 15.078], [2.441, 8.42, 18.387], [8.827, 9.951, 14.317], [2.3, 0.214, 15.023], [2.018, 9.523, 16.775], [9.481, 6.984, 19.368], [2.431, 7.473, 11.946], [2.676, 2.082, 20.098], [4.244, 6.022, 14.852], [2.464, 4.771, 20.613], [4.398, 6.193, 16.556], [6.103, 7.091, 20.079], [7.974, 7.465, 14.545], [3.83, 8.713, 12.394], [6.064, 1.693, 20.432], [8.552, 1.153, 15.307], [6.261, 8.719, 18.441], [6.225, 4.561, 20.446], [4.317, 8.416, 18.259], [4.042, 0.349, 15.528], [6.77, 1.382, 15.382], [2.449, 9.604, 13.553], [0.644, 1.222, 18.484], [0.974, 4.355, 13.916], [9.098, 2.302, 13.845], [9.009, 6.943, 17.55], [0.517, 5.994, 14.79], [8.142, 3.212, 18.025], [4.362, 0.88, 18.701], [6.151, 10.111, 17.292], [0.714, 2.041, 21.665], [8.965, 2.832, 16.424], [0.057, 10.286, 17.366], [2.801, 9.841, 20.275]]}, "structure_after_r2SCAN": {"cell_angstrom": [10.5, 10.5, 31.0], "elements": "O Si O O O O Si O O O Si O O O Si O O Si O Si O Si O O O Si O Si Si O Si Si O O O O Si O O O O O Si O O O O O Si Si Si Si O O O O O O O O Si O O Si Si Si O O Si O Si O O Hf O Hf Hf Hf Hf O Hf O Hf Hf O O Hf O Hf O Hf O Hf O O Hf O O O Hf O Hf O O O O O O O O O O Hf O O O O O O O O O O O Hf Hf Hf O Hf O O Hf O O O O Hf O Hf O Hf O O O O O Ta O O Ta O O O Ta O Ta O O O O Ta O O O O Ta O Ta Ta O O O O O O O O Ta Ta Ta O O O O Ta O", "tags": "010100001001101001000101011101000010001111011110110101011011111010010011112211221221121212112222111112212221122121222111122212211112121112222121111111111111111111111111111111111111111111", "positions_angstrom": [[2.121, 7.28, 5.016], [6.232, 8.873, 9.736], [10.264, 1.556, 7.75], [3.551, 6.445, 9.859], [2.691, 8.242, 7.505], [8.355, 8.876, 6.57], [4.831, 10.38, 5.899], [0.05, 10.174, 5.79], [7.183, 3.493, 12.686], [6.27, 8.581, 8.138], [0.687, 0.964, 6.527], [4.487, -0.01, 12.058], [1.302, 2.625, 9.815], [10.127, 7.461, 5.387], [9.46, 8.37, 13.727], [0.096, 8.623, 7.802], [5.405, 4.219, 6.165], [4.509, 5.171, 9.73], [1.073, 3.748, 7.355], [0.381, 2.865, 8.51], [3.674, 9.359, 5.321], [8.966, 4.416, 10.274], [3.021, 3.514, 5.492], [7.617, 8.228, 10.233], [0.8, 4.905, 5.032], [2.687, 3.29, 13.654], [6.445, 5.562, 14.58], [6.366, 3.588, 11.278], [0.868, 6.426, 5.599], [5.392, 4.887, 11.07], [1.425, 3.586, 5.78], [3.498, 0.993, 8.122], [4.831, 1.484, 5.425], [4.603, 10.494, 7.492], [6.134, 10.479, 9.968], [6.742, 6.724, 6.408], [9.913, 8.779, 6.34], [4.023, 2.496, 7.724], [3.611, 0.838, 9.728], [1.591, 5.129, 11.026], [10.504, 5.618, 16.402], [9.07, 6.042, 10.339], [6.857, 8.356, 6.652], [3.49, 3.921, 9.701], [4.92, 4.486, 18.933], [7.466, 3.826, 10.118], [7.424, 6.436, 12.265], [1.055, 6.288, 7.218], [2.18, 6.602, 10.665], [7.719, 6.124, 13.834], [1.317, 7.613, 8.108], [8.382, 7.231, 11.212], [0.813, 2.128, 5.377], [9.336, 8.195, 12.108], [2.126, 0.716, 7.269], [5.5, 2.25, 11.069], [2.663, 2.981, 12.061], [6.137, 9.443, 5.656], [9.576, 3.785, 11.65], [1.202, 7.405, 9.688], [4.934, 0.785, 10.718], [9.714, 3.86, 8.991], [2.768, 1.846, 14.354], [5.452, 5.758, 6.779], [8.788, 3.564, 13.051], [3.242, 7.932, 5.987], [4.287, 6.706, 6.172], [5.087, 8.292, 10.783], [4.372, 2.923, 6.181], [5.309, 5.519, 8.385], [2.235, 3.646, 10.669], [8.969, 5.0, 13.902], [1.613, 4.266, 22.638], [5.811, 1.118, 16.998], [3.379, 3.209, 24.137], [5.13, 4.624, 24.623], [5.215, 5.543, 20.686], [1.772, 0.344, 20.449], [5.129, 9.871, 24.637], [6.884, 5.736, 24.343], [10.436, 8.453, 22.033], [10.378, 3.206, 24.141], [1.629, 4.621, 24.623], [3.384, 8.226, 21.995], [5.164, 4.353, 22.422], [3.379, 0.484, 24.341], [10.405, 3.144, 22.079], [5.128, 8.497, 26.108], [8.519, 0.317, 20.636], [8.625, 3.248, 26.096], [6.859, 8.194, 22.001], [1.952, 4.133, 18.59], [10.38, 1.955, 25.725], [3.379, 8.458, 24.153], [5.126, 3.252, 26.094], [1.63, 9.869, 24.637], [7.002, 2.624, 17.739], [10.498, 4.554, 20.643], [1.445, 7.155, 21.671], [1.691, 5.747, 19.978], [10.513, 8.289, 17.103], [8.631, 4.621, 24.626], [1.629, 6.056, 26.154], [8.609, 9.191, 19.378], [5.13, 0.812, 26.153], [6.876, 3.211, 24.139], [6.877, 8.459, 24.153], [3.494, 7.045, 20.224], [8.64, 4.43, 22.482], [1.63, 0.811, 26.155], [1.632, 3.25, 26.094], [4.062, 2.389, 17.155], [3.38, 7.202, 25.732], [8.799, 7.16, 21.94], [8.635, 6.055, 26.157], [10.379, 0.478, 24.346], [6.882, 0.484, 24.343], [7.905, 7.22, 17.544], [4.98, 1.837, 22.188], [5.099, 9.646, 22.47], [5.132, 7.073, 22.192], [10.381, 5.734, 24.339], [10.378, 8.455, 24.152], [5.129, 6.057, 26.152], [6.936, 2.957, 22.059], [8.628, 9.869, 24.639], [6.88, 1.959, 25.724], [8.842, 4.892, 18.532], [3.237, 3.094, 22.073], [9.242, 1.931, 19.492], [8.44, 9.628, 22.432], [3.38, 1.96, 25.722], [1.783, 9.563, 22.49], [3.378, 5.736, 24.338], [2.128, 6.706, 18.175], [1.056, 0.47, 15.798], [8.671, 5.56, 20.67], [8.63, 0.81, 26.158], [10.381, 7.202, 25.732], [1.63, 8.497, 26.108], [6.881, 7.204, 25.734], [10.436, 10.195, 20.951], [8.625, 8.496, 26.11], [6.478, 9.509, 20.451], [4.825, 7.596, 13.714], [9.45, 0.19, 17.101], [3.569, 3.259, 18.7], [8.773, 1.897, 22.134], [1.525, 9.107, 19.18], [5.114, 0.506, 20.734], [3.932, 4.222, 14.106], [10.78, 7.456, 14.036], [2.537, 6.372, 14.937], [3.13, 8.22, 18.484], [9.452, 9.879, 14.265], [2.908, 0.138, 15.16], [2.668, 9.402, 16.916], [10.225, 6.784, 19.544], [2.541, 7.543, 11.927], [3.44, 1.916, 20.224], [4.558, 5.918, 14.832], [3.248, 4.58, 20.751], [4.596, 6.068, 16.551], [6.88, 6.899, 20.247], [8.271, 7.512, 14.465], [4.035, 8.624, 12.407], [6.815, 1.485, 20.65], [9.157, 1.031, 15.329], [6.966, 8.544, 18.59], [6.989, 4.354, 20.606], [5.028, 8.204, 18.432], [4.684, 0.202, 15.601], [7.379, 1.142, 15.486], [2.824, 9.464, 13.762], [1.246, 1.031, 18.658], [1.301, 4.121, 13.999], [9.336, 2.288, 13.828], [9.706, 6.76, 17.732], [0.848, 5.813, 14.747], [8.735, 3.042, 18.082], [5.132, 0.674, 18.867], [6.826, 9.9, 17.407], [1.483, 1.879, 21.801], [9.552, 2.679, 16.467], [0.695, 10.121, 17.489], [3.546, 9.684, 20.466]]}, "run_times": ["melt and quench of 2 cells with the learned potential PET-MAD, 64 runs (186 atoms): 2,757 to 5,511 s each on 4 vCPUs (AMD EPYC, Intel Xeon).", "r²SCAN relaxation, 128 runs (186 atoms): 140 to 1,916 s each on 16 vCPUs (AMD EPYC, Intel Xeon).", "HSE06 single point, 4 runs (186 atoms): 699 to 1,373 s each on 16 vCPUs (AMD EPYC, Intel Xeon)."]}